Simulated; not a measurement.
{"formula": "Tl2Hg(SeO3)2", "space_group": "R-3m", "property": "band gap", "method": {"name": "HSE06, without phonons or spin–orbit coupling, but for the values that name the coupling", "program": "dft", "known_error": "In our tests on 150 semiconductors to which it gave 1 to 4 eV, HSE06 missed the measured gap by 0.3 eV on average, and was up to about 1 eV too narrow in ionic ones."}, "notes": ["HSE06's band edges were sought on its k-mesh, at points where the ground state's bands lie at or near their edges, and where its own levels pointed to a narrower gap. So a place that symmetry doesn't fix is usually taken from those bands, and is only rough.", "The change that spin–orbit coupling makes to the gap is from HSE06 made self-consistent with it.", "Coordinates of k are in the reciprocal axes of the conventional cell."], "structure": {"cell": {"a": 5.8, "c": 19.728}, "sites": [["Tl", "6c", 0, 0, 0.1948], ["Hg", "3a", 0, 0, 0], ["Se", "6c", 0, 0, 0.3761], ["O", "18h", 0.1534, 0.8466, 0.587]], "relaxed_in": "r²SCAN", "starting_structure": "a calculated one, made by putting other elements into a structure from the Materials Project or the Crystallography Open Database and relaxing it with the learned potential PET-OMat"}, "values": {"band_gap_eV": 3.3, "gap_type": "indirect", "valence_top_at": "Γ", "conduction_bottom_at": "near k = (0, 0, 0.75)", "least_direct_gap_eV": 3.37, "least_direct_gap_at": "Γ", "band_gap_with_spin_orbit_eV": 3.28, "least_direct_gap_with_spin_orbit_eV": 3.36}, "ground_state": {"method": "r²SCAN", "program": "dft", "energy_above_hull_meV_per_atom": 7, "band_gap_eV": 2.48, "band_gap_with_spin_orbit_eV": 2.47, "magnetic_order": "none"}, "notes_on_the_results": {"notes": ["At their nearest, the two edges' k-points lie 0.24 Å⁻¹ apart."]}, "run_times": {"this_property": ["HSE06 single point with band energies, 2 runs (11 atoms): 14 s (25 k-points, bands at 3 k-points) and 15 s (4×4×4 k-mesh, bands at 1 k-point) on 16 vCPUs.", "HSE06+SOC single point with band energies (11 atoms, 25 k-points, bands at 3 k-points): 70 s on 16 vCPUs (AMD EPYC).", "Together these used 26 vCPU-minutes."]}}